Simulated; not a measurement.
{"title": "A matched pair for the selective deposition of HfO₂: HfCl₄, with AcOH as the inhibitor, on H-terminated Si and on SiO₂", "precursor": "HfCl₄ [hafnium tetrachloride]", "inhibitor": "AcOH [acetic acid]", "co-reactant": "H₂O [water]", "series": ["Selective deposition: HfCl₄ [hafnium tetrachloride], after AcOH [acetic acid], on two surfaces. The first is each member in turn, and the second is amorphous SiO₂ with 4.1 OH per nm²", "Selective deposition: HfCl₄ [hafnium tetrachloride], after each inhibitor, on two surfaces. The first is Si(100)-(2×1), with one H on each dimer atom, and the second is amorphous SiO₂ with 4.1 OH per nm²"], "method": "Plane-wave PAW DFT, on periodic slabs. Learned potentials quenched any glass and proposed the poses and paths, and r²SCAN+rVV10 refined the lowest, so it gives the structures, bond lengths and charges. The other functionals' energies are single points on those structures, with hybrids only where the slab has a gap. A lower pose or path may exist, and only a few sorts of first reaction were searched. On a layer those were up to three sorts at what is left of the surface, and one attack on the inhibitor.", "known_errors": "Such calculations failed our test of whether they predict a measured selectivity. A kinetic rule, which we fixed beforehand, turned their energies into a call of growth on one surface, on the other, or with no selectivity. It was right for 22 of 50 published cases (44%), where always saying “no selectivity” is right for 25. Of the 25 selective cases it got 6 and had 3 backwards, and it called 9 of the other 25 selective. Where all the functionals agreed it was right for 19 of 38. On 24 further cases it got 11, as does that same guess. This tests the slabs, the energies and that rule together, and says nothing of any one energy's accuracy. The simpler comparisons of rates that are given here weren't tested themselves, and neither they nor the methods' agreement should be read as a forecast of whether or where a film grows. Each surface is one small, ideal patch, which is taken to stay as it is. A rate is that of the most reactive site that was found, however scarce, so a face with few such sites can seem as reactive as one with many. Steps, grain boundaries, dirt, later reactions, the precursor's decomposition in the gas and the growth of nuclei are left out, so a ratio of first steps' rates isn't a film's selectivity. This method's transition states missed our check against measurements: r²SCAN+rVV10 put 18 of 19, mostly of small molecules on silicon and metals, lower against the gas than experiments do, and was off by 0.38 eV on average (76% of their mean size, or 3.7 decades in a rate at 250 °C), and rev-vdW-DF2 by 0.30 eV (59%). A second check judged r²SCAN+rVV10's mean errors by pass marks that we fixed beforehand. Its measurements are mostly of small molecules, and its desorptions mostly of weakly bound ones, near 200 K. The 55 free-energy barriers to desorption from metals were 22% off, mostly too high, which passes, but is no better than guessing one value for all (rev-vdW-DF2 was 30% off, mostly too low, and misses). Without Au and Ag r²SCAN+rVV10's error is 32%, which would miss. The 31 on bare oxides and graphite were 18% off, which passes (rev-vdW-DF2 was 29% off, and misses). The 20 prefactors of desorption were 1.5 decades off, mostly too high, which only just passes, but is no better than guessing one value for all. The 16 free-energy barriers to a first reaction on metals were 26% off, mostly too low, which misses (rev-vdW-DF2 was 26% off, mostly too low, and misses). The 14 free-energy barriers to a layer's decomposition on metals were 51% off, mostly too high, which misses, and is no better than guessing one value for all (rev-vdW-DF2 was 50% off, and misses). The worst was four times too high, in a perfect layer that left its fragments no free site, and 3 more layers gave no value. The 10 chances that a precursor reacts at a collision were 4.2 decades off, too high in 8, which misses, and is no better than guessing one value for all (rev-vdW-DF2 was 4.0 decades off, too high in 8, and misses). About half of those references are our estimates from the dose that saturates a face, whereas the calculation is for its best site. The 12 chances that H₂ or CH₄ reacts at a collision with a metal were 1.6 decades off, too high in 12, which passes (rev-vdW-DF2 was 1.0 decades off, too high in 10, and passes). The 43 full layers' densities were 27% off, which misses. On metals the outcome was right for 42 of 43 molecules that react on heating, and 18 of 27 that leave whole, which misses. Another 5 of its slowest cases hadn't ended. No rate was checked for a precursor of Mo, Ru or Hf, on a native oxide, or for any precursor on a layer. Our H-terminated Si(100) is taken to keep all its H, but a dimer's loss of H₂ costs only 2.2 eV on average in r²SCAN+rVV10. So a hot face has some bare dimers, whose reactions are left out, and can outweigh those that are given. The SiO₂ slab isn't in its lowest form. The values here count from the slab as it was prepared, unless they say otherwise.", "definitions": "Energies are electronic ones, in eV, with no zero-point term. A binding energy, a top and a reaction energy count from the surface and the molecule apart, and are negative where they lie lower. A reaction's top is its highest saddle, or what stands in for one, and its products may lie higher still. Its barrier is that top above the whole molecule's bound state, as it's given. No barrier was searched between that state and the gas or a path's start, so the desorption barrier is taken as the binding's size. A reaction's values are those of the site where its path was followed, and its product may lie lower at another. A table of the fastest reaction's rates takes each method's own fastest at each temperature. But on a layer each reaction's way in from the gas was followed too, and gives the top where it's the harder step. A layer's loss counts from the intact layer, with any co-reactant apart. It's that of one of the better-held molecules, so a weaker one may go sooner, and the last ones later. A method that has no value for it is given r²SCAN+rVV10's in the fates. Those and the uptakes are a freshly dosed layer's, before any co-reactant. A star marks what is bound to the surface, and ·H a molecule or ligand that has taken up a hydrogen.", "rates": {"about": "Rates are by transition-state theory, from each named method's energies on r²SCAN+rVV10's structures, with a value for each temperature. The spread is the range of the methods' logarithms. rev-vdW-DF2 and optB88-vdW are close kin, so their agreement shows little. Gases are ideal, with their translation, rigid rotation, symmetry number and spin. Calculated vibrations are r²SCAN+rVV10's harmonic ones, of the whole molecule and of the surface's light atoms that it engages. A small imaginary one counts as real, and any under 50 cm⁻¹ is raised to that. Vibrations from the clean face are r²SCAN+rVV10's harmonic ones for the same sort of state without the inhibitor, so they leave out any entropy that crowding takes. Estimated vibrations come from a rule of ours, which turns a gas's rigid motions into soft vibrations and is fitted to calculated ones, so their prefactors are only typical ones. On 919 calculated states, most of them outside that fit, it misses the free energy's thermal part by 12% on average (about 13-fold in a rate at 280 °C), and by far more with bulky ligands, so it's shifted to match a like calculated state where there is one. Every site is taken to cover 0.2 nm², to match the calculated one, to ignore its neighbours and to trap each molecule that strikes it while it's empty. Desorption follows from that by detailed balance. “At once” marks a constant over kT/h, about 10¹³ s⁻¹, where this theory fails and no spread is given. A reaction's rate is how fast an unreacted site is converted for good, if that were its only reaction. A product can fall back until its by-product leaves, or until a further step uses it up, which is assumed to take a second. Only the time that a site spends unreacted is counted, so a rate can exceed that step's. A layer's group that leaves as a molecule counts as lost only once it's in the gas. The rate includes the wait for a molecule, so it can't exceed the collisions, and methods that all reach that limit may still differ on the barrier. Tunnelling, other conformers and a weakly bound molecule's free gliding are left out, so the spread isn't the whole error. These are single steps on an ideal face, and not rates of growth.", "celsius": [150, 250, 350], "pressures_Pa": {"precursor": 10, "inhibitor": 100, "co-reactant": 100}}, "surfaces": {"H-terminated Si": {"is": "Si(100)-(2×1), with one H on each dimer atom", "note": "This is the flat monohydride, whereas a wafer that was last cleaned in HF is rougher and richer in H.", "slab's_band_edges_from_the_vacuum_eV": {"r²SCAN+rVV10": {"highest_filled": -5.24, "lowest_empty": -3.56}, "HSE06-D3(BJ)": {"highest_filled": -5.49, "lowest_empty": -3.37}}}, "SiO₂": {"is": "amorphous SiO₂ with 4.1 OH per nm²", "note": "This is one patch of 1.5 nm² of one glass, whose sites differ from each other and from other patches'. It has strained small rings, and hollows about 5 Å deep.", "slab's_band_edges_from_the_vacuum_eV": {"r²SCAN+rVV10": {"highest_filled": -8.15, "lowest_empty": -1.93}, "HSE06-D3(BJ)": {"highest_filled": -9.09, "lowest_empty": -1.75}}}}, "precursor_on_the_clean_surfaces": {"H-terminated Si": {"cell": "1.18 nm², 80 atoms before the gas, 2×2 k-points and 510 eV", "whole_molecule": {"held_by": "no bond or hydrogen bond, going by distances", "shortest_distances_Å": {"its Hf to the face's H": 2.32}, "binding_energy_eV": {"r²SCAN+rVV10": -0.46, "rev-vdW-DF2": -0.42, "optB88-vdW": -0.57, "HSE06-D3(BJ)": -0.69, "ωB97M-V": -0.58, "spread": "0.27 eV (59%)"}, "vibrations": "calculated", "desorption": {"log10_prefactor_per_second_at_250_C": 16.2, "log10_rate_constant_per_second": {"r²SCAN+rVV10": [12.1, 12.9, "at once"], "rev-vdW-DF2": [12.5, "at once", "at once"], "optB88-vdW": [10.7, 11.8, 12.5], "HSE06-D3(BJ)": [9.2, 10.6, 11.5], "ωB97M-V": [10.5, 11.6, 12.4], "spread": [3.3, null, null]}}}, "fastest_reaction_by_r²SCAN+rVV10_at_250_C": {"equation": "Si–H* + HfCl₄ → Si–Cl* + HfHCl₃", "sort": "a swap of its Cl for the hydrogen of the face's Si–H", "lengths_at_its_top_Å": {"Si–H, parting": 1.91, "Si–Cl, forming": 2.27, "Hf–H, forming": 1.89}, "barrier_eV": {"r²SCAN+rVV10": 1.17, "rev-vdW-DF2": 1.11, "optB88-vdW": 1.16, "HSE06-D3(BJ)": 1.15, "ωB97M-V": 1.27, "spread": "0.16 eV (14%)"}, "top_eV": {"r²SCAN+rVV10": 0.71, "rev-vdW-DF2": 0.69, "optB88-vdW": 0.59, "HSE06-D3(BJ)": 0.46, "ωB97M-V": 0.69, "spread": "0.25 eV (35%)"}, "reaction_energy_with_the_by_product_in_the_gas_eV": {"r²SCAN+rVV10": 1.2, "rev-vdW-DF2": 1.11, "optB88-vdW": 1.1, "HSE06-D3(BJ)": 1.09, "ωB97M-V": 1.08, "spread": "0.12 eV (10%)"}, "desorption_barrier_of_the_by_product_eV": {"r²SCAN+rVV10": 0.69, "rev-vdW-DF2": 0.59, "optB88-vdW": 0.7, "HSE06-D3(BJ)": 0.87, "ωB97M-V": 0.74, "spread": "0.28 eV (41%)"}, "vibrations": "calculated", "log10_prefactor_per_second_at_250_C": 12.0}, "log10_rate_of_the_fastest_reaction_per_site_per_second": {"r²SCAN+rVV10": [-9.7, -7.8, -6.6], "rev-vdW-DF2": [-9.4, -7.6, -6.5], "optB88-vdW": [-8.3, -6.7, -5.6], "HSE06-D3(BJ)": [-7.8, -5.7, -4.6], "ωB97M-V": [-9.3, -7.6, -6.4], "spread": [1.9, 2.1, 2.0]}, "other_reactions": [{"equation": "Si–H* + HfCl₄ → Si–HfCl₃* + HCl", "r²SCAN+rVV10": {"top_eV": 1.24, "reaction_energy_with_the_by_product_in_the_gas_eV": 1.43}}]}, "SiO₂": {"cell": "1.45 nm², 101 atoms before the gas, 1×1 k-points and 540 eV", "whole_molecule": {"held_by": "2 bonds between its Hf and the face's O and 2 hydrogen bonds between its Cl and the face's H", "shortest_distances_Å": {"its Hf to the face's O": 2.32, "its Cl to the face's H": 2.36}, "its_most_stretched_bond": "Hf–Cl, by 6%", "bader_charge_of_the_bound_molecule_e": -0.04, "binding_energy_eV": {"r²SCAN+rVV10": -1.32, "rev-vdW-DF2": -1.03, "optB88-vdW": -1.28, "HSE06-D3(BJ)": -1.36, "ωB97M-V": -1.44, "spread": "0.41 eV (31%)"}, "vibrations": "calculated", "desorption": {"log10_prefactor_per_second_at_250_C": 17.4, "log10_rate_constant_per_second": {"r²SCAN+rVV10": [3.0, 5.7, 7.6], "rev-vdW-DF2": [6.4, 8.5, 9.9], "optB88-vdW": [3.5, 6.2, 8.0], "HSE06-D3(BJ)": [2.5, 5.4, 7.3], "ωB97M-V": [1.6, 4.6, 6.7], "spread": [4.8, 3.9, 3.2]}}}, "fastest_reaction_by_r²SCAN+rVV10_at_250_C": {"equation": "O–H* + HfCl₄ → O–HfCl₃* + HCl", "sort": "exchange of its Cl with the face's O–H", "lengths_at_its_top_Å": {"O–H, parting": 1.39, "H–Cl, forming": 1.43, "Hf–O, forming": 2.1}, "barrier_eV": {"r²SCAN+rVV10": 0.59, "rev-vdW-DF2": 0.57, "optB88-vdW": 0.59, "HSE06-D3(BJ)": 0.63, "ωB97M-V": 0.72, "spread": "0.15 eV (25%)"}, "top_eV": {"r²SCAN+rVV10": -0.73, "optB88-vdW": -0.69, "HSE06-D3(BJ)": -0.73, "ωB97M-V": -0.72}, "reaction_energy_with_the_by_product_in_the_gas_eV": {"r²SCAN+rVV10": -0.56, "rev-vdW-DF2": -0.43, "optB88-vdW": -0.59, "HSE06-D3(BJ)": -0.66, "ωB97M-V": -0.67, "spread": "0.24 eV (43%)"}, "desorption_barrier_of_the_by_product_eV": {"r²SCAN+rVV10": 0.5, "rev-vdW-DF2": 0.4, "optB88-vdW": 0.49, "HSE06-D3(BJ)": 0.43, "ωB97M-V": 0.49, "spread": "0.10 eV (20%)"}, "vibrations": "calculated", "log10_prefactor_per_second_at_250_C": 12.5}, "log10_rate_of_the_fastest_reaction_per_site_per_second": {"r²SCAN+rVV10": [4.2, 4.1, 4.0], "rev-vdW-DF2": [4.1, 3.7, 3.1], "optB88-vdW": [4.2, 4.1, 4.0], "HSE06-D3(BJ)": [4.2, 4.1, 4.0], "ωB97M-V": [4.1, 4.1, 4.0], "spread": [0.1, 0.4, 0.9]}}}, "inhibitor_on_the_clean_surfaces": {"H-terminated Si": {"cell": "1.18 nm², 80 atoms before the gas, 2×2 k-points and 540 eV", "whole_molecule": {"held_by": "no bond or hydrogen bond, going by distances", "shortest_distances_Å": {"its O to the face's Si": 3.16}, "binding_energy_eV": {"r²SCAN+rVV10": -0.36, "rev-vdW-DF2": -0.32, "optB88-vdW": -0.42, "HSE06-D3(BJ)": -0.36, "ωB97M-V": -0.43, "spread": "0.11 eV (31%)"}, "vibrations": "calculated", "desorption": {"log10_rate_constant_per_second": {"r²SCAN+rVV10": [12.8, "at once", "at once"], "rev-vdW-DF2": ["at once", "at once", "at once"], "optB88-vdW": [12.1, 12.8, "at once"], "HSE06-D3(BJ)": [12.8, "at once", "at once"], "ωB97M-V": [12.0, 12.7, "at once"]}}}, "fastest_reaction_by_r²SCAN+rVV10_at_250_C": {"equation": "Si–H* + AcOH → Si–OAc* + H₂", "sort": "coupling of its O–H with the face's Si–H, which frees H₂", "lengths_at_its_top_Å": {"Si–H, parting": 1.71, "O–H, parting": 1.18, "H–H, forming": 1.04, "O–Si, forming": 1.85}, "barrier_eV": {"r²SCAN+rVV10": 1.1, "rev-vdW-DF2": 1.06, "optB88-vdW": 1.12, "HSE06-D3(BJ)": 1.19, "ωB97M-V": 1.42, "spread": "0.36 eV (33%)"}, "top_eV": {"r²SCAN+rVV10": 0.74, "rev-vdW-DF2": 0.73, "optB88-vdW": 0.7, "HSE06-D3(BJ)": 0.83, "ωB97M-V": 0.99, "spread": "0.29 eV (39%)"}, "reaction_energy_with_the_by_product_in_the_gas_eV": {"r²SCAN+rVV10": -0.71, "rev-vdW-DF2": -0.71, "optB88-vdW": -0.84, "HSE06-D3(BJ)": -0.61, "ωB97M-V": -0.74, "spread": "0.23 eV (32%)"}, "desorption_barrier_of_the_by_product_eV": {"r²SCAN+rVV10": 0.05, "rev-vdW-DF2": 0.06, "optB88-vdW": 0.08, "HSE06-D3(BJ)": 0.07, "ωB97M-V": 0.07, "spread": "0.03 eV"}, "vibrations": "calculated", "log10_prefactor_per_second_at_250_C": 11.8}, "log10_rate_of_the_fastest_reaction_per_site_per_second": {"r²SCAN+rVV10": [-7.1, -5.5, -4.4], "rev-vdW-DF2": [-7.0, -5.5, -4.4], "optB88-vdW": [-6.6, -5.1, -4.1], "HSE06-D3(BJ)": [-8.1, -6.3, -5.1], "ωB97M-V": [-10.1, -7.9, -6.4], "spread": [3.5, 2.8, 2.3]}, "other_reactions": [{"equation": "AcOH → OAc* + H*, by O–H scission, opening one of the face's Si–Si bonds", "r²SCAN+rVV10": {"top_eV": 1.09, "reaction_energy_eV": -0.78}}, {"equation": "AcOH → C₂H₄O₂*, with new covalent bonds", "doubts": ["Some of these results are doubtful; see the notes after them."], "r²SCAN+rVV10": {"top_eV": 1.19, "reaction_energy_eV": -0.66}, "notes_on_the_results": {"doubts": ["Its reaction energy is that of a lower form of the product, to which no way was calculated."]}}]}, "SiO₂": {"cell": "1.45 nm², 101 atoms before the gas, 1×1 k-points and 540 eV", "whole_molecule": {"held_by": "2 hydrogen bonds between its O and the face's H and 1 hydrogen bond between its H and the face's O", "shortest_distances_Å": {"its O to the face's H": 1.74, "its H to the face's O": 1.82}, "bader_charge_of_the_bound_molecule_e": 0.03, "binding_energy_eV": {"r²SCAN+rVV10": -1.1, "rev-vdW-DF2": -1.05, "optB88-vdW": -1.18, "HSE06-D3(BJ)": -1.12, "ωB97M-V": -1.06, "spread": "0.13 eV (12%)"}, "vibrations": "calculated", "desorption": {"log10_prefactor_per_second_at_250_C": 17.8, "log10_rate_constant_per_second": {"r²SCAN+rVV10": [5.9, 8.2, 9.7], "rev-vdW-DF2": [6.5, 8.7, 10.1], "optB88-vdW": [4.9, 7.4, 9.0], "HSE06-D3(BJ)": [5.7, 8.0, 9.6], "ωB97M-V": [6.4, 8.6, 10.0], "spread": [1.6, 1.3, 1.1]}}}, "fastest_reaction_by_r²SCAN+rVV10_at_250_C": {"equation": "OH* + AcOH → OAc* + H₂O", "sort": "condensation of its O–H with the face's O–H group", "lengths_at_its_top_Å": {"O–H, parting": 1.17, "Si–O, parting": 1.78, "H–O, forming": 1.22, "Si–O, forming": 1.84}, "barrier_eV": {"r²SCAN+rVV10": 1.08, "rev-vdW-DF2": 1.09, "optB88-vdW": 1.15, "HSE06-D3(BJ)": 1.16, "ωB97M-V": 1.15, "spread": "0.08 eV (7%)"}, "top_eV": {"r²SCAN+rVV10": -0.02, "rev-vdW-DF2": 0.04, "optB88-vdW": -0.04, "HSE06-D3(BJ)": 0.04, "ωB97M-V": 0.09, "spread": "0.13 eV"}, "reaction_energy_with_the_by_product_in_the_gas_eV": {"r²SCAN+rVV10": 0.02, "rev-vdW-DF2": 0.08, "optB88-vdW": -0.01, "HSE06-D3(BJ)": 0.03, "ωB97M-V": -0.02, "spread": "0.10 eV"}, "the_same_with_the_product_settled_to_a_lower_form_which_the_rates_do_not_use_eV": {"r²SCAN+rVV10": -0.14, "rev-vdW-DF2": -0.14, "optB88-vdW": -0.2, "HSE06-D3(BJ)": -0.17, "ωB97M-V": -0.16, "spread": "0.06 eV (43%)"}, "desorption_barrier_of_the_by_product_eV": {"r²SCAN+rVV10": 0.55, "rev-vdW-DF2": 0.53, "optB88-vdW": 0.59, "HSE06-D3(BJ)": 0.54, "ωB97M-V": 0.48, "spread": "0.11 eV (20%)"}, "vibrations": "calculated", "log10_prefactor_per_second_at_250_C": 12.2}, "log10_rate_of_the_fastest_reaction_per_site_per_second": {"r²SCAN+rVV10": [-0.1, 0.0, 0.0], "rev-vdW-DF2": [-0.7, -0.6, -0.6], "optB88-vdW": [-0.5, 0.1, 0.1], "HSE06-D3(BJ)": [-0.9, -0.6, -0.6], "ωB97M-V": [-1.3, -1.1, -0.9], "spread": [1.2, 1.2, 1.0]}, "other_reactions": [{"equation": "AcOH → OAc* + H*, by O–H scission, opening one of the face's Si–O bonds", "doubts": ["Its top is the highest structure on the lowest way through all that DFT's search calculated, and may be no true saddle.", "Some of these results are doubtful; see the notes after them."], "r²SCAN+rVV10": {"top_eV": -0.06, "reaction_energy_eV": -0.92}, "notes_on_the_results": {"doubts": ["At 250 °C its product mostly falls back.", "Its top has no imaginary vibration among the atoms that were moved, so it's very flat, or needs more of the face to move."]}}]}}, "inhibitor_layers": {"H-terminated Si": {"form": "a layer of C₂H₃O₂ from AcOH, held by O–Si bonds, in place of some of the face's H (AcOH + H* → C₂H₃O₂* + H₂)", "molecules_in_the_cell": 8, "molecules_per_nm2": 6.8, "height_Å": 4.3, "bonds_to_the_face": {"O–Si": {"for_each_molecule": 1.0, "mean_Å": 1.7}}, "share_of_the_face_hidden_from_above": 0.98, "widest_opening_from_above_Å": 0.3, "widest_opening_with_one_missing_Å": 2.6, "energy_of_adding_the_first_eV": {"r²SCAN+rVV10": -0.71, "rev-vdW-DF2": -0.71, "optB88-vdW": -0.84, "HSE06-D3(BJ)": -0.61, "ωB97M-V": -0.74, "spread": "0.23 eV (32%)"}, "notes_on_the_results": {"doubts": ["By r²SCAN+rVV10 this form wouldn't be taken up in 100 s at 100 Pa and then stay for a second, between 100 and 300 °C, so the layer may not form."]}}, "SiO₂": {"form": "a layer of C₂H₃O₂ from AcOH, held by O–Si bonds, in place of some of the face's OH (AcOH + OH* → C₂H₃O₂* + H₂O)", "molecules_in_the_cell": 5, "molecules_per_nm2": 3.4, "height_Å": 2.2, "bonds_to_the_face": {"O–Si": {"for_each_molecule": 1.0, "mean_Å": 1.65}}, "hydrogen_bonds": {"the face's O–H to its O": {"for_each_molecule": 0.2, "mean_Å": 1.73}}, "share_of_the_face_hidden_from_above": 0.6, "widest_opening_from_above_Å": 4.5, "widest_opening_with_one_missing_Å": 7.0, "face's_protons_left_in_the_cell": {"O–H": 1}, "energy_of_adding_the_first_eV": {"r²SCAN+rVV10": -0.14, "rev-vdW-DF2": -0.14, "optB88-vdW": -0.2, "HSE06-D3(BJ)": -0.17, "ωB97M-V": -0.16, "spread": "0.06 eV (43%)"}, "loss_by_heat": {"equation": "C₂H₃O₂* + H* → AcOH", "doubts": ["Some of these results are doubtful; see the notes after them."], "top_eV": {"r²SCAN+rVV10": 1.04, "rev-vdW-DF2": 0.92, "optB88-vdW": 0.96, "HSE06-D3(BJ)": 1.13, "ωB97M-V": 1.04, "spread": "0.21 eV (20%)"}, "reaction_energy_with_the_by_product_in_the_gas_eV": {"r²SCAN+rVV10": 1.58, "rev-vdW-DF2": 1.35, "optB88-vdW": 1.54, "HSE06-D3(BJ)": 1.57, "ωB97M-V": 1.6, "spread": "0.25 eV (16%)"}, "vibrations": "calculated", "log10_rate_per_molecule_per_second": {"r²SCAN+rVV10": [0.2, 3.3, 5.2], "rev-vdW-DF2": [2.6, 4.8, 6.3], "optB88-vdW": [0.8, 3.9, 5.8], "HSE06-D3(BJ)": [0.0, 2.8, 4.6], "ωB97M-V": [0.0, 3.3, 5.2], "spread": [2.6, 2.0, 1.7]}, "notes_on_the_results": {"doubts": ["The step C₂H₃O₂* + H* → AcOH uses up a cell's 1 remaining acidic H, so by itself it can take at most 1 of its 5 molecules, and only thins the layer.", "The layer is crowded, in that its weakest molecule gains 0.3 eV less than a lone one in r²SCAN+rVV10. Any one molecule's loss can relieve that, so a fast loss may only thin the layer."]}}, "loss_by_H₂O": {"equation": "C₂H₃O₂* + H₂O → AcOH + OH*", "doubts": ["Some of these results are doubtful; see the notes after them."], "top_eV": {"r²SCAN+rVV10": -0.09, "rev-vdW-DF2": -0.03, "optB88-vdW": -0.02, "HSE06-D3(BJ)": 0.04, "ωB97M-V": 0.1, "spread": "0.19 eV"}, "reaction_energy_with_the_by_product_in_the_gas_eV": {"r²SCAN+rVV10": 0.1, "rev-vdW-DF2": 0.1, "optB88-vdW": 0.23, "HSE06-D3(BJ)": 0.15, "ωB97M-V": 0.18, "spread": "0.13 eV (130%)"}, "vibrations": "calculated", "log10_rate_per_molecule_per_second": {"r²SCAN+rVV10": [2.2, 2.0, 1.9], "rev-vdW-DF2": [1.5, 1.4, 1.3], "optB88-vdW": [1.3, 1.3, 1.2], "HSE06-D3(BJ)": [0.7, 0.7, 0.8], "ωB97M-V": [-0.1, 0.1, 0.3], "spread": [2.3, 1.9, 1.6]}, "notes_on_the_results": {"doubts": ["One of its bonds parts where no saddle was located, so its saddle is that of another stage.", "The layer is crowded, in that its weakest molecule gains 0.3 eV less than a lone one in r²SCAN+rVV10. Any one molecule's loss can relieve that, so a fast loss may only thin the layer."]}}}}, "precursor_on_a_full_layer": {"H-terminated Si": "It wasn't calculated, since this layer isn't shown to stay at any of these temperatures, by any of the methods.", "SiO₂": {"note": "These take the layer as given, though r²SCAN+rVV10 doesn't show it to stay at 150 or 250 or 350 °C.", "cell": "1.45 nm², with 126 atoms in the slab and its layer, 1×1 k-points and a cutoff of 540 eV", "whole_molecule": {"held_by": "bonding of its Hf to an inhibitor's O", "shortest_distances_Å": {"its Hf to an inhibitor's O": 2.26}, "height_of_its_Hf_above_the_undisturbed_layer's_highest_heavy_atom_Å": -0.5, "bader_charge_of_the_bound_molecule_e": -0.06, "binding_energy_eV": {"r²SCAN+rVV10": -1.36, "rev-vdW-DF2": -1.12, "optB88-vdW": -1.37, "HSE06-D3(BJ)": -1.37, "ωB97M-V": -1.45, "spread": "0.33 eV (24%)"}, "vibrations": "estimated", "desorption": {"log10_prefactor_per_second_at_250_C": 17.8, "log10_rate_constant_per_second": {"r²SCAN+rVV10": [1.6, 4.7, 6.8], "rev-vdW-DF2": [4.5, 7.1, 8.8], "optB88-vdW": [1.6, 4.7, 6.8], "HSE06-D3(BJ)": [1.5, 4.6, 6.7], "ωB97M-V": [0.6, 3.9, 6.1], "spread": [3.9, 3.2, 2.7]}}}, "fastest_reaction_by_r²SCAN+rVV10_at_250_C": {"equation": "O–H* + HfCl₄ → O–HfCl₃* + HCl", "sort": "exchange of its Cl with the face's O–H", "lengths_at_its_top_Å": {"O–H, parting": 1.53, "H–Cl, forming": 1.38, "Hf–O, forming": 2.15}, "barrier_eV": {"r²SCAN+rVV10": 1.18, "rev-vdW-DF2": 1.18, "optB88-vdW": 1.17, "HSE06-D3(BJ)": 1.29, "ωB97M-V": 1.21, "spread": "0.12 eV (10%)"}, "top_eV": {"r²SCAN+rVV10": -0.18, "rev-vdW-DF2": 0.06, "optB88-vdW": -0.19, "HSE06-D3(BJ)": -0.08, "ωB97M-V": -0.24, "spread": "0.30 eV (167%)"}, "reaction_energy_with_the_by_product_in_the_gas_eV": {"r²SCAN+rVV10": -0.24, "rev-vdW-DF2": -0.1, "optB88-vdW": -0.3, "HSE06-D3(BJ)": -0.29, "ωB97M-V": -0.39, "spread": "0.29 eV (121%)"}, "vibrations": "calculated and from the clean face and estimated", "log10_prefactor_per_second_at_250_C": 13.1, "notes_on_the_results": {"doubts": ["In DFT its products didn't keep the equation's bonds while they lay together on the surface, so only their energy apart is given."]}}, "log10_rate_of_the_fastest_reaction_per_site_per_second": {"r²SCAN+rVV10": [-0.9, 1.1, 0.9], "rev-vdW-DF2": [-1.4, -1.1, -1.1], "optB88-vdW": [-0.8, 1.2, 1.0], "HSE06-D3(BJ)": [-2.1, 0.1, 0.1], "ωB97M-V": [-1.1, 1.4, 1.4], "spread": [1.3, 2.5, 2.5]}, "other_reactions": [{"equation": "[C₂H₃O₂]* + HfCl₄ → Cl* + [C₂H₃O₂]HfCl₃, where the inhibitor's group is in square brackets", "doubts": ["Some of these results are doubtful; see the notes after them."], "r²SCAN+rVV10": {"top_eV": -0.16, "reaction_energy_with_the_by_product_in_the_gas_eV": 0.09}, "notes_on_the_results": {"doubts": ["Its saddle wasn't followed down to the reactants and the products.", "Its saddle is so flat that the precursor's and the reacting atoms' vibrations show no unstable mode, so it may be only a shoulder.", "In the learned potential its products didn't keep the equation's bonds while they lay together on the surface, so only their energy apart is given.", "Other bonds changed too, or an inhibitor was pushed up, and the energies include that."]}}]}}, "precursor_on_a_layer_with_one_molecule_missing": {"H-terminated Si": "It wasn't calculated, since this layer isn't shown to stay at any of these temperatures, by any of the methods.", "SiO₂": {"note": "These take the layer as given, though r²SCAN+rVV10 doesn't show it to stay at 150 or 250 or 350 °C.", "cell": "1.45 nm², with 121 atoms in the slab and its layer, 1×1 k-points and a cutoff of 540 eV", "whole_molecule": {"held_by": "bonding of its Hf to an inhibitor's O", "shortest_distances_Å": {"its Hf to an inhibitor's O": 2.29}, "height_of_its_Hf_above_the_undisturbed_layer's_highest_heavy_atom_Å": -0.5, "bader_charge_of_the_bound_molecule_e": -0.04, "binding_energy_eV": {"r²SCAN+rVV10": -1.27, "rev-vdW-DF2": -1.01, "optB88-vdW": -1.25, "HSE06-D3(BJ)": -1.24, "ωB97M-V": -1.35, "spread": "0.34 eV (27%)"}, "vibrations": "estimated", "desorption": {"log10_prefactor_per_second_at_250_C": 17.7, "log10_rate_constant_per_second": {"r²SCAN+rVV10": [2.7, 5.5, 7.5], "rev-vdW-DF2": [5.7, 8.0, 9.6], "optB88-vdW": [2.9, 5.7, 7.6], "HSE06-D3(BJ)": [3.0, 5.8, 7.7], "ωB97M-V": [1.7, 4.8, 6.8], "spread": [4.0, 3.2, 2.8]}}}, "fastest_reaction_by_r²SCAN+rVV10_at_250_C": {"equation": "O–H* + HfCl₄ → O–HfCl₃* + HCl", "sort": "exchange of its Cl with the face's O–H", "lengths_at_its_top_Å": {"O–H, parting": 1.53, "H–Cl, forming": 1.36, "Hf–O, forming": 2.08}, "barrier_eV": {"r²SCAN+rVV10": 0.77, "rev-vdW-DF2": 0.74, "optB88-vdW": 0.75, "HSE06-D3(BJ)": 0.79, "ωB97M-V": 0.83, "spread": "0.09 eV (12%)"}, "top_eV": {"r²SCAN+rVV10": -0.5, "rev-vdW-DF2": -0.27, "optB88-vdW": -0.5, "HSE06-D3(BJ)": -0.45, "ωB97M-V": -0.51, "spread": "0.24 eV (48%)"}, "reaction_energy_with_the_by_product_in_the_gas_eV": {"rev-vdW-DF2": -0.32, "optB88-vdW": -0.49, "HSE06-D3(BJ)": -0.51, "ωB97M-V": -0.57}, "desorption_barrier_of_the_by_product_eV": {"rev-vdW-DF2": 0.23, "optB88-vdW": 0.32}, "vibrations": "calculated and from the clean face and estimated", "log10_prefactor_per_second_at_250_C": 13.1}, "log10_rate_of_the_fastest_reaction_per_site_per_second": {"r²SCAN+rVV10": [3.8, 3.9, 3.4], "rev-vdW-DF2": [2.8, 2.1, 1.7], "optB88-vdW": [3.9, 3.9, 3.4], "HSE06-D3(BJ)": [3.7, 3.7, 3.1], "ωB97M-V": [3.2, 3.9, 3.5], "spread": [1.1, 1.8, 1.8]}, "other_reactions": [{"equation": "[C₂H₃O₂]* + HfCl₄ → Cl* + [C₂H₃O₂]HfCl₃, where the inhibitor's group is in square brackets", "r²SCAN+rVV10": {"top_eV": 0.18, "reaction_energy_with_the_by_product_in_the_gas_eV": 0.06}}]}}, "comparison": {"about": "These are calculated steps on ideal slabs, and no forecast of whether or where a film grows, even where the methods agree. A rule that we built on such steps called 22 of 50 published cases of selective deposition rightly (44%), where always saying “no selectivity” gets 25. What follows comes from the same states as the rates above. The precursor's uptake is how often an empty site gains it for at least a second. Where the bound molecule stays that long, every collision is assumed to count, less any that a calculated saddle before that state turns back. Otherwise it's the collisions times the chance of its likeliest reaction that leaves its central atom there. It has a range where a product can fall back or carry that atom off, or where the whole molecule, if it ignored its neighbours, would fill most sites but leaves within a second, as the further step that uses that state up takes a second or no time. Where r²SCAN+rVV10 has a by-product leave within that second, its calculated exit is the further step, and gives no range. By our own criterion the inhibitor stays where a lone molecule takes the layer's form within 100 s at 100 Pa, and then can't return to the gas within a second. A form that loses an H to a metal, or an acidic one to a bare metallic nitride's N or a metal's adsorbed O (whose hop to the metal is assumed), stays instead unless it's over 0.2 eV uphill in free energy, with that H adsorbed or gone as H₂ at 0.1 Pa, and always where we lack the H's energy. The layer is then taken to be complete, unless heat removes one of its molecules, or takes one over the top of a scission on a metal (other than a β hydrogen's), within a second, which may only thin it, and the precursor then has no rate. Nor has it where a form that wouldn't last crosses such a top, or loses one of two fragments other than H, sooner than it returns to the gas. Otherwise, where no form stays the surface is taken to be clean, though a few molecules may still break there, and where only another form does, whose layer wasn't calculated, the precursor has no rate. A layer is full by our own cut-off on what a further molecule gains, and a missing molecule's site is as it was before the inhibitor came. Further bonds, cross-links and reactions of a molecule's leftover ligands are left out, and only a few sorts of loss were searched. A form that has given off a by-product is assumed not to return, though on a hydroxylated oxide it might, by taking a neighbouring OH's proton.", "the_inhibitor's_fate": {"H-terminated Si": {"r²SCAN+rVV10": ["reacts too slowly to stay", "reacts too slowly to stay", "reacts too slowly to stay"], "rev-vdW-DF2": ["reacts too slowly to stay", "reacts too slowly to stay", "reacts too slowly to stay"], "optB88-vdW": ["reacts too slowly to stay", "reacts too slowly to stay", "reacts too slowly to stay"], "HSE06-D3(BJ)": ["reacts too slowly to stay", "reacts too slowly to stay", "reacts too slowly to stay"], "ωB97M-V": ["reacts too slowly to stay", "reacts too slowly to stay", "reacts too slowly to stay"]}, "SiO₂": {"r²SCAN+rVV10": ["is thinned by heat", "is thinned by heat", "is thinned by heat"], "rev-vdW-DF2": ["is thinned by heat", "is thinned by heat", "is thinned by heat"], "optB88-vdW": ["is thinned by heat", "is thinned by heat", "is thinned by heat"], "HSE06-D3(BJ)": ["stays", "is thinned by heat", "is thinned by heat"], "ωB97M-V": ["is thinned by heat", "is thinned by heat", "is thinned by heat"]}}, "log10_of_the_precursor's_uptake_on_H-terminated Si_over_that_on_SiO₂": {"without the inhibitor": {"r²SCAN+rVV10": ["-20.1 to -13.7", "-17.1 to -11.9", "-15.0 to -10.7"], "rev-vdW-DF2": ["-19.7 to -13.4", "-16.4 to -11.3", "-13.8 to -9.5"], "optB88-vdW": ["-18.9 to -12.3", "-16.1 to -10.8", "-14.2 to -9.7"], "HSE06-D3(BJ)": ["-16.5 to -10.7", "-14.2 to -9.5", "-12.5 to -8.6"], "ωB97M-V": ["-20.3 to -13.4", "-17.3 to -11.7", "-15.1 to -10.5"], "spread": [3.8, 3.1, 2.6]}}, "at_250_C": {"the inhibitor": "By r²SCAN+rVV10, on H-terminated Si the inhibitor reacts too slowly to stay, and on SiO₂ it is thinned by heat. On SiO₂ heat removes a better-held molecule of the layer in about 10^-3 s (C₂H₃O₂* + H* → AcOH, +1.6 eV), but that uses up the acidic H, and so only thins it. What that leaves can differ from the calculated gap. On SiO₂ H₂O removes a better-held molecule of the layer in very roughly 10^-2 s (C₂H₃O₂* + H₂O → AcOH + OH*, +0.1 eV). What that leaves can differ from the calculated gap.", "without the inhibitor": "By r²SCAN+rVV10, on H-terminated Si the precursor is taken up by reacting (Si–H* + HfCl₄ → Si–HfCl₃* + HCl), at under 10^-10 s⁻¹, or at about 10^-8 s⁻¹ if the product of another path (Si–H* + HfCl₄ → Si–Cl* + HfHCl₃), which can fall back or desorb, is used up at once. On SiO₂ the precursor is taken up by reacting (O–H* + HfCl₄ → O–HfCl₃* + HCl), at about 10^4 s⁻¹. Its calculated uptake is at least tenfold faster on SiO₂ by all 5 methods."}}}